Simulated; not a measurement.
{"formula": "Ba8Pd2Pt3", "space_group": "C2/m", "property": "orbital make-up of the electronic states", "method": {"name": "r²SCAN, with Löwdin's projections of the states", "program": "our DFT code", "known_error": "In our tests on 61 crystals, our DFT code and VASP agreed within 0.05 eV on a centre and 1 point on a share nine times in ten, but another choice of orbitals often changes a share by 10 to 60% of itself, and typically moves a centre by 0.1 eV, or by 0.3 for an early metal's d and 0.7 for a metal's p."}, "notes": ["Our DFT code projects the states on free atoms' orbitals, made orthogonal by Löwdin's method, and our own script averages over energy, so counts and shares are approximate.", "A shell's centre is the mean energy of the middle 80% of its filled states, over all its element's atoms, and its marks are the means around their 10% and 90% points. Its count includes its share of the bonds, so a formally empty shell has one too.", "Energies are from the Fermi level, and states are counted down to −12 eV, or −17 for Ba 5p. A shell may have gaps between its marks, so its centre is a mean and needn't be a level. Weight in a distant band can pull a mark far out, and the centre too.", "Densities of states are of both spins, and are converged to about 5%, except beside narrow peaks and in dips. Those at the Fermi level are averaged over about 0.1 eV, so beside a steep edge they take in its tail.", "The rest of the states lies in shells that aren't named, such as most elements' outer s, or in no orbital, as between the atoms. Most metals' empty p shells aren't projected on, so their neighbours' counts and shares take in part of that weight.", "The empty d shell of Ba is projected on for the shares, and not for the counts.", "The d shell of Ba is wide enough to take in part of the neighbours' states, so its weight at the Fermi level can be too high.", "These states are calculated without spin–orbit coupling, which would split Ba 5p and Pt 5d."], "values": {"filled_shells": {"Ba 5p": {"electrons_per_atom": 6.0, "centre_eV": -14.02, "lower_mark_eV": -14.3, "upper_mark_eV": -13.8}, "Pd 4d": {"electrons_per_atom": 9.7, "centre_eV": -2.58, "lower_mark_eV": -2.9, "upper_mark_eV": -2.4}, "Pt 5d": {"electrons_per_atom": 9.5, "centre_eV": -2.82, "lower_mark_eV": -3.1, "upper_mark_eV": -2.5}}, "states_at_the_fermi_level_per_eV_per_atom": 0.4, "mean_states_per_eV_per_atom_in_ranges_from_the_fermi_level": {"−1.5 to 0 eV": 0.38, "−0.3 to 0 eV": 0.48, "0 to 0.3 eV": 0.43, "0 to 1.5 eV": 0.92}, "shares_at_the_fermi_level_percent": {"Ba 5d": 61, "Pt 5d": 2, "Pd 4d": 2, "the rest": 35}, "states_at_the_fermi_level_per_eV_per_atom_of_its_element": {"Ba 5d": 0.39, "Pd 4d": 0.043, "Pt 5d": 0.043}}, "structure": {"cell": {"a": 14.927, "b": 9.152, "c": 7.736, "beta": 89.93}, "sites": [["Ba", "4i", 0.1146, 0, 0.3263], ["Ba", "4i", 0.3871, 0, 0.6661], ["Ba", "8j", 0.1267, 0.2397, 0.8341], ["Pd", "4i", 0.257, 0, 0.9955], ["Pt", "2a", 0, 0, 0], ["Pt", "4h", 0, 0.2519, 0.5]], "relaxed_in": "r²SCAN", "starting_structure": "a calculated one from the Alexandria database"}, "ground_state": {"method": "r²SCAN", "program": "our DFT code", "energy_above_hull_meV_per_atom": 42, "magnetic_order": "none"}, "notes_on_the_results": {"notes": ["Within 1.5 eV of the Fermi level the density of states, per eV and atom and averaged over about 0.1 eV, is highest (1.77) at +1.25 eV. Unaveraged, it is under 0.002, as in a gap or a very light band, from about −1.17 to −0.92 eV."]}, "run_times": {"this_property": ["Our DFT code, r²SCAN single point with density of states, 2 runs (13 atoms, 5×5×5 k-mesh, 9×9×9 k-mesh for the density of states): 94 s to 1.7 min each on 16 vCPUs (AMD EPYC).", "Of these, the runs added for the analysis of the shells (methods run: r²SCAN) used 28 vCPU-minutes.", "Of these, the runs added for the analysis of the Fermi level (methods run: r²SCAN) used 25 vCPU-minutes.", "A calculation may also rest on runs that weren't added for it."]}}